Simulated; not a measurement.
{"formula": "Y12Ge5S28", "space_group": "P1", "property": "spin–orbit splittings at the band edges", "method": {"name": "r²SCAN with spin–orbit coupling", "program": "dft", "known_error": "In our tests on 11 semiconductors with no atom heavier than tellurium, r²SCAN's split-off energies were typically 5% under the measured ones (in Carrier and Wei, arXiv:cond-mat/0403409), while its gaps are usually too narrow, and its spin splittings have had only one test against measurement (Sakano et al., arXiv:1205.3005)."}, "notes": ["The bands, and so the gap, were made self-consistent with spin–orbit coupling, with no atom moved.", "Coordinates of k are in the reciprocal axes of the conventional cell.", "The remaining notes are on the crystal's structure and ground state.", "The gap in r²SCAN is typically 20 to 30% too narrow, by our tests."], "values": {"r²SCAN_gap_without_the_coupling_eV": 1.37, "r²SCAN_gap_with_the_coupling_eV": 1.36, "valence_top_at": "near k = (0, 0.08, 0)", "conduction_bottom_at": "zone-boundary point k = (0, 0.5, 0.5)", "valence_spin_splitting_meV": 9, "valence_spin_splitting_coefficient_α_eV_Å": 0.1, "conduction_spin_splitting_meV": 0, "conduction_spin_splitting_coefficient_α_eV_Å": "under 0.05"}, "measured": ["Measured on Y6Ge2.5S14 (alloy, hexagonal, P63): band gap 1.71 eV."], "structure": {"cell": {"a": 9.775, "b": 11.385, "c": 11.401, "alpha": 62, "beta": 64.61, "gamma": 64.59}, "sites": [["Y", "1a", 0, 0, 0], ["Y", "1a", 0.0026, 0.4674, 0.5137], ["Y", "1a", 0.0721, 0.7038, 0.7107], ["Y", "1a", 0.0826, 0.1915, 0.2282], ["Y", "1a", 0.3536, 0.6536, 0.2114], ["Y", "1a", 0.3556, 0.173, 0.6713], ["Y", "1a", 0.4336, 0.8936, 0.3876], ["Y", "1a", 0.4448, 0.3501, 0.9145], ["Y", "1a", 0.5632, 0.2307, 0.2699], ["Y", "1a", 0.586, 0.7404, 0.7443], ["Y", "1a", 0.853, 0.6101, 0.1669], ["Y", "1a", 0.8668, 0.1335, 0.6317], ["Ge", "1a", 0.2201, 0.6429, 0.9899], ["Ge", "1a", 0.5504, 0.511, 0.4648], ["Ge", "1a", 0.5543, 0.0003, 0.9526], ["Ge", "1a", 0.8844, 0.4297, 0.8724], ["Ge", "1a", 0.8852, 0.9281, 0.3689], ["S", "1a", 0.0633, 0.162, 0.7281], ["S", "1a", 0.0681, 0.6525, 0.2273], ["S", "1a", 0.1159, 0.9552, 0.5238], ["S", "1a", 0.1206, 0.4372, 0.7224], ["S", "1a", 0.1205, 0.4542, 0.0281], ["S", "1a", 0.1226, 0.9347, 0.2183], ["S", "1a", 0.316, 0.1494, 0.9432], ["S", "1a", 0.3168, 0.6687, 0.46], ["S", "1a", 0.317, 0.8234, 0.9462], ["S", "1a", 0.3186, 0.3683, 0.4267], ["S", "1a", 0.3552, 0.635, 0.764], ["S", "1a", 0.3798, 0.1571, 0.2074], ["S", "1a", 0.4639, 0.4817, 0.0563], ["S", "1a", 0.4752, 0.9806, 0.5473], ["S", "1a", 0.5492, 0.3223, 0.6481], ["S", "1a", 0.5536, 0.8174, 0.1433], ["S", "1a", 0.637, 0.4696, 0.2678], ["S", "1a", 0.6479, 0.9665, 0.753], ["S", "1a", 0.6874, 0.6416, 0.4335], ["S", "1a", 0.7092, 0.1202, 0.9137], ["S", "1a", 0.7373, 0.4595, 0.751], ["S", "1a", 0.7443, 0.9628, 0.2402], ["S", "1a", 0.791, 0.6285, 0.9094], ["S", "1a", 0.792, 0.1248, 0.4096], ["S", "1a", 0.8785, 0.2483, 0.0647], ["S", "1a", 0.8921, 0.7352, 0.5506], ["S", "1a", 0.9534, 0.34, 0.3972], ["S", "1a", 0.9863, 0.8033, 0.9277]], "relaxed_in": "r²SCAN", "starting_structure": "a calculated one from the Alexandria database"}, "ground_state": {"method": "r²SCAN", "program": "dft", "energy_above_hull_meV_per_atom": 14, "magnetic_order": "none"}, "notes_on_the_results": {"notes": ["Without the coupling, neither edge is a threefold level that lies clear of the other bands, so no split-off energy is given.", "Spins at the valence edge: the band's two branches lie 8.8 meV apart. The edge lies 0.054 Å⁻¹ from Γ, where time reversal makes them meet, and 2.1 meV higher than the band there. Near Γ they part by 2αk, with a linear coefficient α of 0.10 eV Å roughly along [0 3 −2] and next to nothing across it. The spins keep mostly to one axis, roughly along [1 2 −3]. Their component along it makes up 95% of their squared length, with each direction of k weighted by its splitting squared. Rashba's pattern makes up 11% of the spins' squared length, with the same weights.", "Spins at the conduction edge: the band's two branches lie within 1 meV of each other. Near the zone-boundary point k = (0, 0.5, 0.5) they have no splitting that is linear in k, or one with a coefficient under 0.05 eV Å. The fit gives about 0.011, which is too small to be resolved here."]}, "run_times": {"this_property": ["r²SCAN+SOC single point with band energies (45 atoms, 12 k-points, with a search for the band edges over many further k-points): 8.7 min on 16 vCPUs (AMD EPYC)."]}}